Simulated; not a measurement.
{"formula": "ScAl3", "space_group": "Pm-3m", "property": "the elastic constants, and the bulk, shear and Young's moduli, in HSE06", "method": {"name": "small strains in HSE06, starting from the crystal as relaxed in HSE06", "program": "dft", "run_in": "HSE06", "as_run": ["The DFT code strained the relaxed crystal in HSE06. Its stresses are corrected for a coarse k-mesh by runs of r²SCAN. r²SCAN has next to no gap there, so that correction is rough."], "in_general": "The crystal is relaxed in HSE06, with D3 dispersion if its ground state is in HSE06+D3 or has layers, chains or molecules, and strained slightly along each independent direction, in its magnetic order. Each cell's atoms are relaxed on a coarse k-mesh, and r²SCAN's change of stress on a fine one corrects for that, except in magnetic, correlated or nearly gapless insulators. The moduli are Hill's means at 0 K. The DFT code relaxes the crystal and each strained cell's atoms, and gives the stresses. Our own scripts combine them and fit the constants."}, "caution": "Some of these results are doubtful; see the notes after them.", "structure": {"cell": {"a": 4.092}, "sites": [["Sc", "1a", 0, 0, 0], ["Al", "3c", 0, 0.5, 0.5]], "relaxed_in": "HSE06", "starting_structure": "a calculated one from the Materials Project"}, "values": {"bulk_modulus_in_HSE06_in_GPa": 92, "shear_modulus_in_HSE06_in_GPa": 77, "Young's_modulus_in_HSE06_in_GPa": 181}, "notes_on_the_results": {"notes": ["The DFT code strained the relaxed crystal in HSE06. Its stresses are corrected for a coarse k-mesh by runs of r²SCAN. r²SCAN has next to no gap there, so that correction is rough.", "Elastic constants in GPa (atoms relaxed under strains of about 2%): C₁₁ = 197, C₁₂ = 40.0, C₄₄ = 76.7.", "A polycrystal, by Hill's mean: bulk modulus 92.2 GPa, shear modulus 77.3 GPa, Young's modulus 181 GPa, Poisson's ratio 0.17.", "With 686 k-points on the coarse mesh in place of 500, the bulk and shear moduli are 92.2 and 77.4 GPa, and single strains' stiffnesses move by up to 1%.", "Held at the hybrid's lattice and not its own, and with its atoms relaxed, r²SCAN gives a bulk modulus of 92.3 GPa and a shear modulus of 78.5 GPa."], "on_the_method": {"caveats": ["With 686 k-points on the coarse mesh in place of 500, the bulk and shear moduli are 92.2 and 77.4 GPa, and single strains' stiffnesses move by up to 1%."]}}, "run_times": {"this_calculation": ["r²SCAN relaxation in a fixed cell for the elastic constants, 3 runs (4 atoms, 18×18×18 k-mesh, 1 step): 2 to 7 s each on 16 vCPUs (AMD EPYC), summing to 15 s.", "HSE06 relaxation in a fixed cell for the elastic constants, 2 runs (4 atoms, 500 k-points, 1 step): 22 to 24 s each on 16 vCPUs (AMD EPYC).", "r²SCAN single point for the elastic constants, 4 runs (4 atoms): from 2 s to 3 s (both of those: 686 k-points) on 4 vCPUs, summing to 11 s.", "r²SCAN single point for the elastic constants, 2 runs (4 atoms, 18×18×18 k-mesh): 3 to 5 s each on 16 vCPUs (AMD EPYC).", "HSE06 single point for the elastic constants, 2 runs (4 atoms, 686 k-points): 34 to 58 s each on 16 vCPUs.", "Together these used 44 vCPU-minutes."]}}